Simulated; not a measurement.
{"formula": "Ta5W4Cr", "space_group": "P4/mmm", "property": "relaxed structure and formation energy", "method": {"name": "r²SCAN", "program": "dft", "known_error": "On magnetic metals in our tests, it missed measured formation enthalpies by 0.08 eV per atom and volumes by 2% on average. Its competing phases and elements may have used any of our builds. Put on one zero, their energies agreed within 0.13 meV per atom in nine of ten, but about one magnetic run in fifty ended in another state."}, "notes": ["A learned potential took the relaxation's first steps, and DFT finished it. No distortion of lower symmetry was looked for, except any that an order of spins or orbitals brings, so the crystal may be unstable against one.", "The values with spin–orbit coupling rest on a further run, with no atom moved and the spins started along c. All the others leave it out.", "The hull is built from a list of measured and predicted phases of these elements, in the same method. Most of those were relaxed by a learned potential and then loosely by DFT, which in a few left the potential's cell as it was.", "In our tests the cohesive energies of 22 transition metals missed by 0.4 eV per atom on average, and a compound carries its elements' errors in proportion.", "The states at the Fermi level are averaged over about 0.1 eV.", "A label such as Ta1 counts that element's sites, in the structure's order.", "The formation energy is relative to bcc Ta, bcc W and antiferromagnetic bcc Cr.", "Our list of phases has no other structure of this formula, so none was compared.", "r²SCAN puts the magnetic metals Cr, Fe and Co too low in energy beside many of their compounds, so one that has been made can seem unstable, most of all where that element is among its competing phases. In our tests, the formation energies of CoSb, Co₂P, Zr₂Co, HfCo₂, FeGe, FeSi and Cr₃Si lay about 0.1 to 0.2 eV per atom above measured ones, but those of Pt's alloys with Cr or Fe (CrPt₃, FePt, FePt₃ and Fe₃Pt) lay about as far below.", "r²SCAN can give a metal moments that are too large, or that the real one lacks, and can choose the wrong order."], "caution": "Some of these results are doubtful; see the notes after them.", "values": {"formation_energy_eV_per_atom": -0.049, "energy_above_hull_meV_per_atom": 39, "cohesive_energy_eV_per_atom": 7.56, "band_gap_eV": 0.0, "states_at_fermi_level_per_eV_per_atom": 0.75, "unenhanced_sommerfeld_coefficient_mJ_per_K2_per_mol_of_atoms": 1.77, "density_g_per_cm3": 17.07, "volume_Å3_per_atom": 16.46, "magnetic_order": "ferromagnetic", "kind_of_order_is_decided_in_this_method": false, "net_moment_μB_per_formula_unit": 0.79, "formation_energy_with_spin_orbit_eV_per_atom": -0.049, "band_gap_with_spin_orbit_eV": 0.0, "states_at_fermi_level_with_spin_orbit_per_eV_per_atom": 0.77, "dimensions_of_bonding": 3, "is_polar": false, "nearest_neighbours_Å": {"Ta–Cr": 2.73, "Ta–W": 2.78}, "neighbours": {"Ta1": "8 W at 2.79 Å and 6 Ta (4 at 3.20 and 2 at 3.25 Å)", "Ta2": "8 W at 2.79 Å and 6 Ta (4 at 3.20, 1 at 3.24 and 1 at 3.25 Å)", "Ta3": "4 Cr at 2.73 Å, 4 W at 2.78 Å and 6 Ta (1 at 3.04, 4 at 3.20 and 1 at 3.24 Å)", "W1": "8 Ta at 2.79 Å and 6 W (4 at 3.20 and 2 at 3.25 Å)", "W2": "8 Ta (4 at 2.78 and 4 at 2.79 Å), 1 Cr at 3.14 Å and 5 W (4 at 3.20 and 1 at 3.25 Å)", "Cr": "8 Ta at 2.73 Å, 2 W at 3.14 Å and 4 Cr at 3.20 Å"}, "lowest_mixture_of_other_formulas": [{"formula": "TaW", "space_group": "Imma", "share_of_atoms": 0.6, "formation_energy_eV_per_atom": -0.107, "structure_is_from": "OQMD"}, {"formula": "Ta2W", "space_group": "I4/mmm", "share_of_atoms": 0.3, "formation_energy_eV_per_atom": -0.079, "structure_is_from": "Alexandria"}, {"formula": "Cr", "share_of_atoms": 0.1}], "energy_above_that_mixture_meV_per_atom": 39}, "structure": {"cell": {"a": 3.205, "c": 16.025}, "sites": [["Ta", "1a", 0, 0, 0], ["Ta", "2g", 0, 0, 0.2029], ["Ta", "2g", 0, 0, 0.4051], ["W", "2h", 0.5, 0.5, 0.1013], ["W", "2h", 0.5, 0.5, 0.3042], ["Cr", "1d", 0.5, 0.5, 0.5]], "relaxed_in": "r²SCAN", "before_relaxation": {"source": "a calculated one from the Alexandria database", "space_group": "P4/mmm", "cell": {"a": 3.22, "c": 16.086}, "sites": [["Ta", "1a", 0, 0, 0], ["Ta", "2g", 0, 0, 0.2031], ["Ta", "2g", 0, 0, 0.4056], ["W", "2h", 0.5, 0.5, 0.1016], ["W", "2h", 0.5, 0.5, 0.3044], ["Cr", "1d", 0.5, 0.5, 0.5]]}}, "notes_on_the_results": {"notes": ["The magnetic order is undecided, since the lowest states are too close to rank with confidence."]}, "run_times": {"relaxation_and_ground_state": ["The learned potential PET-OMat, first guess at the structure, which DFT may not use (10 atoms): 10 s on 4 vCPUs (AMD EPYC).", "r²SCAN single point, 6 runs (10 atoms): from 9 s (256 k-points, light settings) to 46 s (512 k-points, spin-polarised) on 4 vCPUs (AMD EPYC), summing to 2.3 min.", "r²SCAN single point, 11 runs (spin-polarised): from 14 s (20 atoms, 128 k-points, light settings) to 2.4 min (40 atoms, 64 k-points, light settings) on 16 vCPUs (AMD EPYC), summing to 7.8 min.", "r²SCAN relaxation, 9 runs (spin-polarised): from 17 s (10 atoms, 256 k-points, 5 steps) to 2.5 min (40 atoms, 128 k-points, 4 steps) on 16 vCPUs (AMD EPYC), summing to 8.6 min.", "r²SCAN single point, 2 runs (20 atoms, 128 k-points, spin-polarised, light settings): 31 to 33 s each on 16 vCPUs (AMD EPYC).", "r²SCAN single point with band energies (10 atoms, 512 k-points, bands at 145 k-points, spin-polarised): 23 s on 16 vCPUs (AMD EPYC).", "r²SCAN single point with density of states (10 atoms, 162 k-points, 1,296-point k-mesh for the density of states, spin-polarised): 16 s on 16 vCPUs (AMD EPYC).", "r²SCAN+SOC single point with density of states (10 atoms, 162 k-points, 1,296-point k-mesh for the density of states): 39 s on 16 vCPUs (AMD EPYC).", "Together these used 5.2 vCPU-hours."]}}